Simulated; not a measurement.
{"property": "XPS core-level shifts at a defect", "host": "germanium", "formula": "Ge", "space_group": "Fd-3m", "defect": "an interstitial O", "symbol": "O_i(0)", "charge": 0, "series": ["Core-level shifts of the host's atoms around an interstitial guest in germanium"], "method": "Every value is calculated by DFT, and not measured, in the plane-wave PAW program VASP 6.6.1. The cell has 216 sites, on the measured lattice (at 298 K, doi:10.1107/S0021889875010965), with one mean-value k-point, a cutoff of 410 eV, a finer grid for the density than usual and the PAW files Ge_GW and O. The Ge that gets a hole has Ge_d_GW instead, whose d shell is in the valence, both with the hole and without, but not in the relaxation or the table of atoms. The start is the lowest state of this charge in an earlier search of many sites, shapes and spins, in r²SCAN and HSE06. Its relaxation is in the meta-GGA r²SCAN, as a closed shell. That state's bonds, charges and core levels are used to choose at most three atoms, within 5.5 Å of the defect. On that structure, r²SCAN, the screened hybrid HSE06 and the GGA PBEsol give each one's binding energy as the difference of two total energies (ΔSCF), without and with a whole core hole. Its electron leaves the cell, the valence electrons relax, and the atoms and the other core electrons are held. The hole has no spin, and there is no spin–orbit coupling. Such an energy holds a constant of the PAW file, so only its shift is given, from a reference in the same supercell. Our own code aligns each cell with the perfect one by its far atoms' core levels, and takes out the potential of a charged defect's images, as Kumagai and Oba's point charges (Phys. Rev. B 89, 195205) in the crystal's calculated static permittivity. Bader charges are from critic2, with the smooth valence density summed in the whole density's basins, so they can differ from all-electron ones. The warm-ups start from neutral atoms' density, which in a charged cell draws a harmless warning from VASP's mixer (BRMIX).", "definitions": "A positive shift is to a higher binding energy. It's that between two peaks of one sample, with one Fermi level, in the limit of few defects. A defect that moves the Fermi level also moves all the peaks together, which isn't counted. A charged defect's own potential is counted, with no screening by free carriers or by a nearby defect of the other sign. The initial-state part is from the Kohn–Sham core level in the ground state, and the screening part is the rest, which is negative where the electrons screen the hole better than at the reference. The final state is the one that an SCF with a closed shell reached, and there are no satellites, widths or intensities. Few atoms lie beside a dilute defect, so a shift doesn't show that its peak could be seen. A small v is a vacancy.", "lab_check": "This method missed its lab check, whose mark was a mean miss of 25%. On 36 shifts of a host's atom with one or two known bonds changed, r²SCAN's mean miss was 0.63 eV, or 56% of the measured shifts' mean size (59% in HSE06 and 52% in PBEsol). Of the 34 that were measured at 0.3 eV or more, it gave 33 the right sign and 1 almost no shift, but it gave the smaller shift of Si–H in silicon the wrong sign. All are lines of O, C, Si, Ge or As, so no metal's line was checked, and none was measured at a lone defect in a bulk crystal. They are of the same bond at a surface, at an interface or in a film, where its strain, screening and charge differ. Our shift was too large in 13 of the 14 where our defect was charged (mostly O–H), and too small in 15 of the 22 where it was neutral. On 6 shifts between two forms of a guest, mostly in heavily doped or implanted samples, r²SCAN's mean miss was 2.55 eV (89%), with every sign right. Most of that miss is from two shifts in SiO₂ between forms of opposite charge, which it made about 2.5 times too large.", "known_error": "In our tests in r²SCAN, a cell about twice as large moved 35 shifts at 16 charged defects by a mean 0.02 eV (1.5% of their mean size) and at most 0.08, and 12 shifts at 6 neutral ones by a mean 0.04 eV (6%) and at most 0.15, at a deep defect in silicon. A cutoff of 600 eV with harder PAW files for the light elements moved 20 shifts by a mean 0.01 eV (0.7%). Like atoms' core levels in the perfect cells differ by up to 0.04 eV, and mostly by under 0.01, so a shift of under 0.1 eV means little. Searching 61 defects again, with three times the random moves, found a lower state at 7 of their 183 stable charges (4%).", "notes": ["O's own line isn't given, as this defect is the reference for O's other forms in this crystal.", "With one k-point, atoms that should be alike beside a deep defect in silicon can differ in their places and shifts, and the most shifted of them is the one given. This host's narrow gap probably gives it the same error.", "In the lab check, r²SCAN gave this defect's Ge with 1 O at 1.79 Å and 3 Ge at 2.42 to 2.43 Å a 2p shift of +0.20 eV from the host's mean line."], "lines": [{"line": "Ge 2p", "atom": "Ge2", "which": "the Ge whose bonds the defect changes most, or one of several such, which is on or near a site of its own, 1.8 Å from the nearest part of the defect", "neighbours_in_r²SCAN": "1 O at 1.79 Å and 3 Ge at 2.42 to 2.43 Å", "Bader_charge_in_r²SCAN_e": 0.57, "against": "the line of Ge in the perfect crystal", "shift_eV": {"r²SCAN": 0.2, "HSE06": 0.19, "PBEsol": 0.17}, "agreement_between_methods": "The three methods agree on the sign. They span 0.03 eV, or 16% of their mean size.", "parts_in_r²SCAN_eV": {"initial_state": -0.05, "screening": 0.25}, "alignment_and_images_included_in_r²SCAN_eV": 0.01, "reference_sites_in_r²SCAN": [{"neighbours": "4 Ge at 2.45 Å", "Bader_charge_e": 0.0}]}], "structure_in_r²SCAN": {"shape": "One O lies between the sites, with 2 Ge at 1.79 Å. Of the host's other atoms, these have drawn apart: Ge–Ge from 2.45 to 3.36 Å.", "largest_force_eV_per_Å": 0.03, "triplet_above_the_closed_shell_at_this_structure_and_k_point_eV": 0.73, "primitive_cell_Å": ["0.0000 2.8289 -2.8289", "-2.8285 -2.8288 0.0000", "0.0000 2.8289 2.8289"], "supercell_matrix": [[3, 6, 3], [3, 0, 3], [3, 0, -3]], "nearest_image_Å": 17}, "run_times": ["r²SCAN relaxation in VASP, with no result: 1,777 s on 16 vCPUs (Intel Xeon).", "r²SCAN relaxation in VASP, with core levels and a triplet's single point (217 atoms): 1,812 s on 32 vCPUs (AMD EPYC).", "r²SCAN relaxation of the perfect cell in VASP, with core levels (216 atoms): 403 s on 16 vCPUs (AMD EPYC).", "r²SCAN single point in VASP, and its Bader charges in critic2, 2 runs (216 to 217 atoms): 897 to 1,158 s each on 16 vCPUs (AMD EPYC).", "r²SCAN single points without a core hole and with each, in VASP, from a semilocal warm-up, 2 runs (216 to 217 atoms): 1,063 to 1,184 s each on 16 vCPUs (AMD EPYC, Intel Xeon).", "HSE06 single point without a core hole, in VASP, from a semilocal warm-up, 3 runs (216 to 217 atoms): 1,335 to 3,386 s each on 16 vCPUs (AMD EPYC, Intel Xeon).", "HSE06 single point with a core hole, in VASP, from a semilocal warm-up, 2 runs (216 to 217 atoms): 1,739 to 1,995 s each on 16 vCPUs (AMD EPYC).", "PBEsol single points without a core hole and with each, in VASP, from a semilocal warm-up, 2 runs (216 to 217 atoms): 379 to 815 s each on 16 vCPUs (AMD EPYC).", "PBEsol single point without a core hole, in VASP, from a semilocal warm-up (216 atoms): 180 s on 16 vCPUs (AMD EPYC)."]}